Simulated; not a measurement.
{"formula": "ZrPdGa2", "space_group": "Cmcm", "property": "relaxed structure and formation energy", "method": {"name": "r²SCAN", "program": "dft", "known_error": "On alloys and other crystals with few anions or none in our tests, it missed measured formation enthalpies by 0.05 eV per atom and volumes by 1.5% on average. Its competing phases and elements may have used any of our builds. Put on one zero, their energies agreed within 0.13 meV per atom in nine of ten, but about one magnetic run in fifty ended in another state."}, "notes": ["A learned potential took the relaxation's first steps, and DFT finished it. No distortion of lower symmetry was looked for, except any that an order of spins or orbitals brings, so the crystal may be unstable against one.", "In our tests the cohesive energies of 22 transition metals missed by 0.4 eV per atom on average, and a compound carries its elements' errors in proportion.", "The states at the Fermi level are averaged over about 0.1 eV.", "The formation energy is relative to ω-Zr (lower in r²SCAN than its usual form), fcc Pd (ferromagnetic in r²SCAN, unlike the real metal; the moments lower that metal by about 10 meV per Pd atom) and α-Ga."], "values": {"formation_energy_eV_per_atom": -0.719, "energy_above_hull_meV_per_atom": 11, "cohesive_energy_eV_per_atom": 4.59, "band_gap_eV": 0.0, "states_at_fermi_level_per_eV_per_atom": 0.46, "unenhanced_sommerfeld_coefficient_mJ_per_K2_per_mol_of_atoms": 1.09, "density_g_per_cm3": 8.38, "volume_Å3_per_atom": 16.71, "magnetic_order": "none", "dimensions_of_bonding": 3, "is_polar": false, "nearest_neighbours_Å": {"Ga–Ga": 2.54, "Pd–Ga": 2.54, "Zr–Pd": 2.85}, "neighbours": {"Zr": "5 Pd (1 at 2.85, 2 at 3.01 and 2 at 3.41 Å), 10 Ga (4 at 2.88, 4 at 3.20 and 2 at 3.21 Å) and 2 Zr at 3.54 Å", "Pd": "6 Ga (2 at 2.54 and 4 at 2.61 Å) and 5 Zr (1 at 2.85, 2 at 3.01 and 2 at 3.41 Å)", "Ga": "2 Ga at 2.54 and 2.55 Å, 3 Pd (1 at 2.54 and 2 at 2.61 Å) and 5 Zr (2 at 2.88, 2 at 3.20 and 1 at 3.21 Å)"}, "shortest_distances_of_other_pairs_Å": {"Pd–Pd": 3.91}, "lowest_mixture_of_other_formulas": [{"formula": "Zr3Ga5", "space_group": "Cmcm", "share_of_atoms": 0.4, "formation_energy_eV_per_atom": -0.673, "structure_is_from": "the Materials Project"}, {"formula": "PdGa", "space_group": "P2_13", "share_of_atoms": 0.3, "formation_energy_eV_per_atom": -0.656, "structure_is_from": "the Materials Project"}, {"formula": "ZrPdGa", "space_group": "P2_1/m", "share_of_atoms": 0.3, "formation_energy_eV_per_atom": -0.814, "structure_is_by_analogy": true}], "energy_above_that_mixture_meV_per_atom": -8}, "structure": {"cell": {"a": 4.241, "b": 9.95, "c": 6.334}, "sites": [["Zr", "4c", 0, 0.08, 0.25], ["Pd", "4c", 0, 0.794, 0.25], ["Ga", "8f", 0, 0.3763, 0.0488]], "relaxed_in": "r²SCAN", "before_relaxation": {"source": "a calculated one from the Alexandria database", "space_group": "Cmcm", "cell": {"a": 4.279, "b": 10.033, "c": 6.374}, "sites": [["Zr", "4c", 0, 0.0812, 0.25], ["Pd", "4c", 0, 0.7953, 0.25], ["Ga", "8f", 0, 0.3763, 0.0478]]}}, "notes_on_the_results": {"notes": ["The hull is built from a list of measured and predicted phases of these elements, in the same method. Most of those were relaxed by a learned potential and then loosely by DFT, which in a few left the potential's cell as it was. Where a further search of such a phase's structure and magnetic order ended lower and lowers the hull, that result counts.", "The crystal lies 11 meV per atom above another structure of this formula, one from Alexandria in space group Pnma. That structure has a formation energy of −0.730 eV per atom and 16.7 Å³ per atom, and is listed with 16 atoms in its primitive cell. On its own mesh of k-points, that structure's gap is zero in r²SCAN.", "The relaxed crystal is itself among the listed phases, one from OQMD.", "No lower state came from starting with parallel or opposed spins."]}, "run_times": {"relaxation_and_ground_state": ["The learned potential PET-MAD, first guess at the structure, which DFT may not use (8 atoms): 14 s on 4 vCPUs (AMD EPYC).", "r²SCAN single point, 8 runs (8 atoms): from 10 s (288 k-points, light settings) to 23 s (240 k-points, spin-polarised, light settings) on 4 vCPUs (AMD EPYC), summing to 2.2 min.", "r²SCAN single point, 4 runs (16 atoms, spin-polarised, light settings): from 13 s (120 k-points) to 19 s (144 k-points) on 16 vCPUs (AMD EPYC), summing to 60 s.", "r²SCAN relaxation, 2 runs (8 atoms): 8 s (300 k-points, 5 steps) and 8 s (648 k-points, 4 steps) on 16 vCPUs (AMD EPYC).", "r²SCAN single point with band energies (8 atoms, 320 k-points, bands at 261 k-points): 12 s on 16 vCPUs (AMD EPYC).", "Together these used 33 vCPU-minutes."]}}